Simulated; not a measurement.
{"formula": "K3USi2O8", "space_group": "P-3m1", "property": "orbital make-up of the electronic states", "method": {"name": "r²SCAN+U (U = 1 eV on uranium), with Löwdin's projections of the states", "program": "dft", "known_error": "We haven't tested it with a U on an f shell, and without a U another choice of orbitals often changes a share by 10 to 60% of itself, and typically moves a centre by 0.1 eV, or by 0.3 for an early metal's d and 0.7 for a metal's p."}, "notes": ["The DFT code projects the states on free atoms' orbitals, made orthogonal by Löwdin's method, and our own script averages over energy, so counts and shares are approximate.", "A shell's centre is the mean energy of the middle 80% of its filled states, over all its element's atoms, and its marks are the means around their 10% and 90% points. Its count includes its share of the bonds, so a formally empty shell has one too.", "What a shell has below the lowest energy that is counted, as in the 2s bands of N, O and F, is left out, so its count can be short.", "Energies are from the valence-band top, and states are counted down to −12 eV, or −17 for K 3p. A shell may have gaps between its marks, so its centre is a mean and needn't be a level. Weight in a distant band can pull a mark far out, and the centre too.", "The U lowers the filled states of the shell that it acts on and raises the empty ones, so these figures depend on its size.", "In reality the 5f states of U are much changed by spin–orbit coupling and by correlation, which are left out, so their figures are only a rough guide.", "The shares of the highest filled and the lowest empty state are means over any states that are degenerate with them. Those within 0.3 eV can differ, since a flatter band nearby can outweigh that state.", "The rest of the states lies in shells that aren't named, such as most elements' outer s, or in no orbital, as between the atoms. Most metals' empty p shells aren't projected on, so their neighbours' counts and shares take in part of that weight.", "The d shell of U is wide enough to take in part of the neighbours' states, so its weight in the filled states can be too high.", "The remaining notes are on the crystal's structure and ground state.", "The ground state's moments on uranium are the spins alone, without the orbital moments that spin–orbit coupling brings. The real moments on uranium, and their order, may be quite different, or they may vanish.", "In our tests on UO₂, CeO₂ and CeF₃, the gap in r²SCAN+U was about 1 to 3 eV too narrow (against the measured gaps in Chen and Kaltsoyannis, J. Phys. Chem. C 126, 11426, 2022; Lukens et al., Chemical Science, 2023; and Itoh et al., Journal of Luminescence, 2009).", "With spin–orbit coupling a gap in r²SCAN+U is usually too narrow, so it needn't be nearer the real one than the gap without.", "r²SCAN+U can choose the wrong magnetic order, or give one to a crystal that really has none."], "caution": "The crystal's structure or ground state is in some doubt; see the notes after the results.", "structure": {"cell": {"a": 5.652, "c": 8.05}, "sites": [["K", "1a", 0, 0, 0], ["K", "2d", "1/3", "2/3", 0.2384], ["U", "1b", 0, 0, 0.5], ["Si", "2d", "1/3", "2/3", 0.7348], ["O", "2d", "1/3", "2/3", 0.9297], ["O", "6i", 0.1768, 0.8232, 0.6574]], "relaxed_in": "r²SCAN+U (U = 1 eV on uranium)", "starting_structure": "a calculated one from the Alexandria database"}, "values": {"filled_shells": {"K 3p": {"electrons_per_atom": 6.0, "centre_eV": -12.21, "lower_mark_eV": -12.6, "upper_mark_eV": -12.0}, "U 6d": {"electrons_per_atom": 1.7, "centre_eV": -4.07, "lower_mark_eV": -6.6, "upper_mark_eV": -2.4}, "U 5f": {"electrons_per_atom": 2.5, "centre_eV": -1.6, "lower_mark_eV": -4.3, "upper_mark_eV": 0.0}, "Si 3p": {"electrons_per_atom": 0.9, "centre_eV": -3.88, "lower_mark_eV": -5.8, "upper_mark_eV": -1.2}, "O 2p": {"electrons_per_atom": 5.0, "centre_eV": -2.54, "lower_mark_eV": -5.3, "upper_mark_eV": -0.4}}, "shares_within_0.3_eV_of_the_valence_band_top_percent": {"O 2p": 69, "U 5f": 27, "Si 3p": 2, "the rest": 2}, "shares_within_0.3_eV_of_the_conduction_band_bottom_percent": {"U 5f": 88, "O 2p": 8, "Si 3p": 1, "the rest": 3}, "shares_of_the_highest_filled_state_percent": {"U 5f": 99}, "shares_of_the_lowest_empty_state_percent": {"U 5f": 84, "O 2p": 7, "Si 3p": 1, "the rest": 9}, "other_spins_edge_below_the_valence_band_top_eV": 0.03, "other_spins_edge_above_the_conduction_band_bottom_eV": 0.16, "top_and_bottom_have_opposite_spins": false}, "ground_state": {"method": "r²SCAN+U", "program": "dft", "energy_above_hull_meV_per_atom": 48, "magnetic_order": "ferromagnetic", "kind_of_order_is_decided_in_this_method": false}, "notes_on_the_results": {"notes": ["The highest energy at which K 3p holds most of the states is −11.93 eV, and the next band begins 4.65 eV above that.", "The remaining notes are on the crystal's structure and ground state.", "The magnetic order is undecided, since the lowest states are too close to rank with confidence.", "The gap depends on the order: in r²SCAN+U and on the same k-points, another state, with opposed spins and no net moment, has a gap that is 0.06 eV wider.", "The electrons with a U may settle in several states, and this is the lowest that a search found in this cell."]}, "run_times": {"this_property": ["r²SCAN+U single point with density of states (14 atoms, 75 k-points, 1,008-point k-mesh for the density of states, spin-polarised): 36 s on 16 vCPUs (Intel Xeon)."]}}